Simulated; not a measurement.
{"material": "amorphous SiO₂/largely crystalline HfO₂ with an oxide layer of 75% Be and 25% Th", "family": "dipole layers between amorphous silica and largely crystalline hafnia", "design": {"dopant": "Be", "codopant": "Th", "share": 25}, "added_cations_1e14_per_cm2": {"Be": 5.44, "Th": 1.81}, "method": "Learned potentials made this structure. NEP89 quenched the two films, and PET-MAD relaxed them, and then, with every mass set to 25 u, melted the middle of the stack at 5000 K, held it at 3200 K for 4.5 ps, cooled it to 1400 K in 9 ps and then to 100 K, and relaxed it. r²SCAN at 500 eV (PAW, Γ point, dipole correction) then relaxed it for up to 12 steps, towards 0.12 eV/Å. Atoms tagged 0 stayed where the potentials put them, and those tagged 2 moved as one body. The undoped stacks' and crystalline oxides' values were calculated beforehand in the DFT code, with the same PAW files. A threshold shift is the vacuum step of a blank, which is the same stack with a layer of HfO₂, less this stack's.", "check_against_measurements": "This method missed its check: for six elements, differences between mean shifts were 0.32 V off, where 0.25 was allowed and predicting no change gives 0.44. That supports a large change's direction, and not its size. The other quantities are unchecked. No measured shift was compared for Be. No measured shift was compared for Th.", "limits": "There is no silicon channel, gate metal or fixed charge, and the layer was put at the interface by hand. The potentials have no explicit long-range electrostatics. PET-MAD's energies favour large dipoles more than r²SCAN's do, so it probably exaggerates differences between layers. The slab's free faces can set its gap. The melt's height is fixed by an assumed volume for each oxide, which the added thickness mostly repeats.", "note": "This is one small glass. Its step scatters from glass to glass by 0.6 to 1.2 V, depending on the layer, so only the mean of many is a prediction. A state's shares are as the DFT code divides it among the atoms, and another division would give other shares.", "zero_of_the_shifts": "The blank only adds HfO₂ to HfO₂, which should shift nothing, yet its vacuum step lies 0.26 ± 0.05 V from that of the stack with no layer, for an unknown cause. So the zero of these shifts is unsure by about that much, and those from the blank were mostly more negative than the measured ones. This layer's mean shift is negative from the blank and positive from the stack with no layer, so the calculation doesn't show which way it moves a threshold.", "threshold_shift_of_all_cells_V": {"mean": -0.109, "standard_error": 0.065, "cells": 127, "mean_from_the_stack_with_no_layer": 0.157}, "r2SCAN": {"vacuum_step_hafnia_less_silica_eV": -2.439, "slab_gap_eV": 4.041, "highest_filled_state_shares": {"O": 0.94, "Si": 0.0, "Hf": 0.04, "Th": 0.01, "Be": 0.0}, "lowest_empty_state_shares": {"O": 0.39, "Si": 0.0, "Hf": 0.61, "Th": 0.0, "Be": 0.0}, "threshold_shift_V": 0.516, "largest_force_left_eV_per_angstrom": 0.052, "dopants": {"Be": {"effective_coordination_number": 3.23, "oxygen_bond_angstrom": 1.577, "share_of_its_oxygens_on_Si": 0.44, "share_of_its_oxygens_on_Hf": 0.56}, "Th": {"effective_coordination_number": 5.84, "oxygen_bond_angstrom": 2.367, "share_of_its_oxygens_on_Si": 0.5, "share_of_its_oxygens_on_Hf": 0.71}}, "Si_O_Si_bridges": 41, "oxygens_on_one_Si": 14, "O_O_bonds": 0}, "structure_from_the_learned_potentials": {"cell_angstrom": [10.5, 10.5, 28.0], "elements": "O O O O O Si O Si O O O O Si O Si O Si O Si O O O O Si O Si Si Si O Si O O O Si O Si Si O Si Si O O Si O O Si O Si O O O O O O O Si Si O O O O Si O O O O O O Si O O Si O O O O Hf O Hf Hf Hf Hf O O O O O O O Hf O O O O O O Hf O Hf Hf O O O O O O Hf O O O O Hf O Hf O O O Hf O Hf O O O O Hf O O O O O Hf Hf Hf O O Hf Hf O O Hf O Hf Hf Hf O Th O O O Be O Be O O Be Be O Be O Th Be O", "tags": "111010001010100110011111111010010001111111010010001100111010000001000010112111222221212221211121221211112122112121212222221122122212111112112112111111111111111111", "positions_angstrom": [[4.129, 1.792, 10.379], [2.839, 7.862, 10.052], [7.329, 7.672, 14.61], [7.817, 4.798, 8.012], [10.306, 4.021, 12.289], [1.522, 1.25, 6.261], [5.402, 3.393, 7.755], [4.64, 0.647, 6.392], [8.842, 2.409, 15.622], [2.52, 8.545, 5.441], [4.125, 4.751, 9.775], [1.077, 5.396, 6.742], [4.353, 0.456, 9.475], [9.558, 6.74, 7.973], [8.636, 4.002, 6.856], [9.325, 1.036, 9.136], [3.742, 7.554, 11.382], [3.071, 0.876, 6.147], [10.462, 2.067, 8.615], [5.325, 7.268, 11.133], [3.438, 8.574, 12.608], [7.444, 6.661, 9.65], [8.468, 3.095, 10.571], [3.473, 8.811, 14.234], [0.471, 2.963, 9.874], [7.464, 6.246, 13.821], [6.496, 10.127, 11.348], [1.106, 8.886, 6.159], [2.327, 9.938, 14.652], [4.436, 5.568, 5.76], [0.708, 10.421, 5.698], [8.859, 10.196, 16.165], [4.964, 9.688, 5.759], [10.241, 6.297, 6.554], [1.336, 2.779, 5.656], [7.202, 2.581, 15.295], [3.674, 4.655, 11.316], [7.063, 0.908, 10.542], [3.625, 2.346, 11.826], [8.558, 1.47, 10.515], [3.251, 6.073, 11.908], [9.673, 5.29, 10.046], [2.011, 4.146, 6.288], [9.432, 1.007, 11.74], [1.316, 8.785, 7.785], [4.153, 4.334, 8.24], [2.514, 3.539, 11.541], [5.995, 3.208, 6.231], [0.04, 7.7, 5.776], [4.352, 5.691, 7.381], [6.019, 5.561, 14.128], [8.725, 5.455, 14.565], [7.597, 3.036, 6.125], [9.241, 5.176, 5.886], [2.904, 10.289, 9.206], [9.898, 3.854, 10.737], [6.949, 7.289, 11.032], [9.753, 3.099, 7.597], [7.425, 8.822, 11.077], [5.626, 4.54, 5.366], [3.855, 8.33, 7.68], [4.02, 8.399, 6.05], [4.667, 7.1, 5.314], [5.421, 1.825, 5.627], [1.115, 1.322, 7.806], [5.108, 9.917, 10.486], [2.792, 3.655, 7.641], [5.012, 0.698, 7.977], [2.661, 8.774, 8.702], [3.067, 4.83, 5.246], [7.11, 3.222, 13.856], [8.626, 5.834, 8.942], [1.977, 2.225, 15.304], [4.801, 3.674, 12.11], [2.133, 1.864, 22.752], [3.584, 2.749, 17.374], [3.75, 9.263, 18.68], [4.032, 5.271, 16.837], [7.383, 8.262, 22.326], [2.131, 5.676, 21.23], [0.382, 8.263, 22.328], [0.383, 3.011, 22.328], [7.383, 6.789, 20.938], [9.347, 0.146, 19.073], [0.382, 9.513, 20.743], [9.029, 9.696, 13.731], [0.383, 1.54, 20.938], [5.633, 7.117, 22.752], [0.383, 4.263, 20.745], [7.153, 9.738, 14.737], [9.13, 9.556, 22.699], [6.431, 10.329, 12.935], [6.653, 3.351, 16.662], [5.58, 10.491, 19.065], [9.131, 1.864, 22.751], [8.935, 3.053, 18.553], [3.883, 8.262, 22.329], [7.381, 1.539, 20.937], [3.178, 3.932, 15.571], [5.632, 5.675, 21.23], [9.112, 8.15, 18.424], [2.082, 4.966, 18.98], [5.686, 5.467, 19.108], [3.124, 1.339, 12.913], [2.132, 7.115, 22.754], [9.11, 5.551, 19.135], [5.631, 0.426, 21.227], [9.132, 7.115, 22.753], [7.438, 1.047, 17.865], [2.044, 8.156, 18.571], [3.88, 4.261, 20.746], [0.422, 9.176, 18.707], [7.382, 9.512, 20.742], [4.032, 4.367, 18.652], [3.88, 9.512, 20.744], [3.137, 7.379, 14.992], [2.13, 9.557, 22.702], [2.131, 0.426, 21.228], [0.382, 6.79, 20.939], [9.132, 0.427, 21.226], [5.632, 1.866, 22.752], [5.631, 4.307, 22.704], [3.931, 0.142, 17.124], [10.152, 4.875, 16.659], [7.382, 3.011, 22.328], [3.882, 1.539, 20.939], [0.63, 10.366, 16.968], [3.882, 6.788, 20.942], [7.38, 4.262, 20.745], [2.129, 4.306, 22.705], [7.259, 4.205, 18.52], [9.132, 5.676, 21.229], [5.526, 1.493, 17.469], [0.713, 2.441, 17.754], [7.732, 5.982, 17.143], [0.048, 9.558, 15.066], [2.206, 1.194, 17.111], [9.132, 4.305, 22.701], [2.083, 0.26, 19.068], [9.394, 1.367, 17.374], [5.633, 9.557, 22.701], [0.183, 4.258, 18.512], [7.498, 9.632, 18.467], [3.882, 3.011, 22.329], [4.795, 7.789, 18.084], [5.421, 7.085, 16.126], [0.512, 7.681, 15.154], [4.978, 9.04, 14.808], [5.615, 2.938, 18.902], [8.869, 5.555, 16.117], [6.41, 1.141, 15.504], [2.054, 0.942, 13.974], [1.697, 5.099, 14.762], [4.622, 3.412, 14.584], [9.738, 0.379, 12.993], [1.698, 6.717, 14.987], [0.416, 0.872, 13.908], [8.65, 6.706, 18.211], [6.706, 9.005, 16.791], [10.412, 3.669, 14.35], [5.717, 3.983, 13.624], [7.653, 6.434, 12.232]]}, "structure_after_r2SCAN": {"cell_angstrom": [10.5, 10.5, 28.0], "elements": "O O O O O Si O Si O O O O Si O Si O Si O Si O O O O Si O Si Si Si O Si O O O Si O Si Si O Si Si O O Si O O Si O Si O O O O O O O Si Si O O O O Si O O O O O O Si O O Si O O O O Hf O Hf Hf Hf Hf O O O O O O O Hf O O O O O O Hf O Hf Hf O O O O O O Hf O O O O Hf O Hf O O O Hf O Hf O O O O Hf O O O O O Hf Hf Hf O O Hf Hf O O Hf O Hf Hf Hf O Th O O O Be O Be O O Be Be O Be O Th Be O", "tags": "111010001010100110011111111010010001111111010010001100111010000001000010112111222221212221211121221211112122112121212222221122122212111112112112111111111111111111", "positions_angstrom": [[4.157, 1.739, 10.344], [2.823, 7.812, 10.028], [7.337, 7.347, 14.537], [7.817, 4.798, 8.012], [10.352, 4.086, 12.229], [1.522, 1.25, 6.261], [5.402, 3.393, 7.755], [4.64, 0.647, 6.392], [8.776, 1.985, 15.458], [2.52, 8.545, 5.441], [4.105, 4.706, 9.783], [1.077, 5.396, 6.742], [4.36, 0.414, 9.445], [9.558, 6.74, 7.973], [8.636, 4.002, 6.856], [9.401, 1.045, 9.304], [3.699, 7.448, 11.356], [3.071, 0.876, 6.147], [10.462, 2.067, 8.615], [5.297, 7.221, 11.146], [3.341, 8.444, 12.591], [7.397, 6.643, 9.587], [8.471, 3.156, 10.566], [3.46, 8.537, 14.22], [0.483, 3.019, 9.836], [7.446, 5.965, 13.694], [6.494, 10.039, 11.309], [1.106, 8.886, 6.159], [2.435, 9.733, 14.751], [4.436, 5.568, 5.76], [0.708, 10.421, 5.698], [8.774, 9.787, 15.978], [4.964, 9.688, 5.759], [10.241, 6.297, 6.554], [1.336, 2.779, 5.656], [7.138, 2.205, 15.16], [3.652, 4.538, 11.31], [7.124, 0.862, 10.629], [3.615, 2.213, 11.794], [8.569, 1.535, 10.636], [3.233, 5.962, 11.894], [9.683, 5.35, 10.048], [2.011, 4.146, 6.288], [9.352, 1.248, 12.002], [1.316, 8.785, 7.785], [4.153, 4.334, 8.24], [2.503, 3.41, 11.544], [5.995, 3.208, 6.231], [0.04, 7.7, 5.776], [4.352, 5.691, 7.381], [6.01, 5.267, 14.006], [8.669, 5.113, 14.424], [7.597, 3.036, 6.125], [9.241, 5.176, 5.886], [2.893, 10.275, 9.224], [9.917, 3.906, 10.694], [6.916, 7.218, 10.988], [9.753, 3.099, 7.597], [7.434, 8.738, 11.05], [5.626, 4.54, 5.366], [3.855, 8.33, 7.68], [4.02, 8.399, 6.05], [4.667, 7.1, 5.314], [5.421, 1.825, 5.627], [1.115, 1.322, 7.806], [5.154, 9.855, 10.387], [2.792, 3.655, 7.641], [5.012, 0.698, 7.977], [2.661, 8.774, 8.702], [3.067, 4.83, 5.246], [7.024, 2.884, 13.743], [8.626, 5.834, 8.942], [1.877, 1.866, 15.103], [4.792, 3.54, 12.061], [2.059, 1.355, 22.597], [3.5, 2.282, 17.2], [3.675, 8.804, 18.54], [3.973, 4.862, 16.722], [7.309, 7.752, 22.17], [2.057, 5.166, 21.075], [0.308, 7.753, 22.173], [0.309, 2.502, 22.172], [7.309, 6.279, 20.782], [9.288, -0.318, 18.918], [0.308, 9.004, 20.588], [8.919, 9.429, 13.517], [0.309, 1.031, 20.783], [5.56, 6.607, 22.596], [0.309, 3.754, 20.59], [7.073, 9.397, 14.609], [9.056, 9.046, 22.544], [6.31, 10.143, 12.89], [6.614, 2.969, 16.535], [5.516, 10.044, 18.946], [9.058, 1.355, 22.596], [8.881, 2.589, 18.406], [3.809, 7.752, 22.174], [7.308, 1.03, 20.782], [3.094, 3.544, 15.461], [5.558, 5.166, 21.074], [9.051, 7.69, 18.278], [2.009, 4.471, 18.835], [5.623, 4.991, 18.962], [3.1, 1.128, 12.8], [2.058, 6.606, 22.599], [9.045, 5.077, 18.98], [5.558, -0.083, 21.072], [9.058, 6.605, 22.598], [7.378, 0.592, 17.737], [1.98, 7.692, 18.367], [3.806, 3.752, 20.591], [0.372, 8.73, 18.533], [7.308, 9.003, 20.587], [3.966, 3.887, 18.488], [3.806, 9.002, 20.589], [3.099, 7.081, 14.915], [2.056, 9.047, 22.547], [2.058, -0.083, 21.073], [0.309, 6.28, 20.784], [9.058, -0.083, 21.071], [5.558, 1.356, 22.597], [5.558, 3.798, 22.549], [3.897, -0.313, 17.014], [10.06, 4.434, 16.502], [7.308, 2.502, 22.173], [3.809, 1.03, 20.784], [0.529, 9.913, 16.788], [3.808, 6.278, 20.786], [7.306, 3.753, 20.59], [2.055, 3.797, 22.55], [7.204, 3.76, 18.377], [9.059, 5.166, 21.074], [5.47, 1.036, 17.346], [0.67, 1.97, 17.535], [7.668, 5.573, 16.997], [-0.064, 9.165, 14.857], [2.159, 0.678, 16.803], [9.058, 3.795, 22.546], [1.992, -0.229, 18.892], [9.331, 0.918, 17.21], [5.559, 9.048, 22.546], [0.125, 3.758, 18.335], [7.424, 9.18, 18.339], [3.808, 2.501, 22.174], [4.806, 7.37, 18.012], [5.396, 6.677, 16.03], [0.481, 7.317, 14.898], [4.996, 8.659, 14.717], [5.556, 2.478, 18.755], [8.795, 5.154, 15.974], [6.324, 0.781, 15.391], [2.061, 0.632, 13.853], [1.658, 4.756, 14.666], [4.556, 3.132, 14.464], [9.691, 0.124, 12.884], [1.683, 6.364, 14.813], [0.487, 0.305, 13.704], [8.599, 6.252, 18.077], [6.637, 8.608, 16.669], [10.332, 3.355, 14.18], [5.674, 3.712, 13.53], [7.619, 6.273, 12.126]]}, "run_times": ["melt and quench of 2 cells with the learned potential PET-MAD, 64 runs (162 atoms): 2,350 to 7,315 s each on 4 vCPUs (AMD EPYC, Intel Xeon).", "r²SCAN relaxation, 128 runs (162 atoms): 141 to 1,270 s each on 16 vCPUs (AMD EPYC, Intel Xeon).", "HSE06 single point, 4 runs (162 atoms): 645 to 1,052 s each on 16 vCPUs (AMD EPYC, Intel Xeon)."]}